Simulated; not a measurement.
{"formula": "La2AgIn8", "space_group": "P4/mmm", "property": "relaxed structure and formation energy", "method": {"name": "r²SCAN", "program": "dft", "known_error": "On alloys and other crystals with few anions or none in our tests, it missed measured formation enthalpies by 0.05 eV per atom and volumes by 1.5% on average. Its competing phases and elements may have used any of our builds. Put on one zero, their energies agreed within 0.13 meV per atom in nine of ten, but about one magnetic run in fifty ended in another state."}, "notes": ["A learned potential took the relaxation's first steps, and DFT finished it. No distortion of lower symmetry was looked for, except any that an order of spins or orbitals brings, so the crystal may be unstable against one.", "The hull is built from a list of measured and predicted phases of these elements, in the same method. Most of those were relaxed by a learned potential and then loosely by DFT, which in a few left the potential's cell as it was.", "In our tests the cohesive energies of 22 transition metals missed by 0.4 eV per atom on average, and a compound carries its elements' errors in proportion.", "The states at the Fermi level are averaged over about 0.1 eV.", "A label such as In1 counts that element's sites, in the structure's order.", "The formation energy is relative to double hcp La, fcc Ag and tetragonal In.", "Our list of phases has no other structure of this formula, so none was compared."], "structure": {"cell": {"a": 4.837, "c": 12.36}, "sites": [["La", "2g", 0, 0, 0.3106], ["Ag", "1a", 0, 0, 0], ["In", "2e", 0, 0.5, 0.5], ["In", "2h", 0.5, 0.5, 0.3075], ["In", "4i", 0, 0.5, 0.1256]], "relaxed_in": "r²SCAN", "before_relaxation": {"source": "a calculated one from the Alexandria database", "space_group": "P4/mmm", "cell": {"a": 4.841, "c": 12.496}, "sites": [["La", "2g", 0, 0, 0.3093], ["Ag", "1a", 0, 0, 0], ["In", "2e", 0, 0.5, 0.5], ["In", "2h", 0.5, 0.5, 0.3092], ["In", "4i", 0, 0.5, 0.1275]]}}, "values": {"formation_energy_eV_per_atom": -0.447, "energy_above_hull_meV_per_atom": 6, "cohesive_energy_eV_per_atom": 3.17, "band_gap_eV": 0.0, "states_at_fermi_level_per_eV_per_atom": 0.42, "unenhanced_sommerfeld_coefficient_mJ_per_K2_per_mol_of_atoms": 0.98, "density_g_per_cm3": 7.49, "volume_Å3_per_atom": 26.29, "magnetic_order": "none", "dimensions_of_bonding": 3, "is_polar": false, "nearest_neighbours_Å": {"Ag–In": 2.87, "In–In": 3.1, "La–In": 3.33}, "neighbours": {"La": "12 In (4 at 3.33, 4 at 3.37 and 4 at 3.42 Å)", "Ag": "8 In at 2.87 Å [cube]", "In1": "4 La at 3.37 Å and 8 In (4 at 3.39 and 4 at 3.42 Å) [cuboctahedron]", "In2": "8 In (4 at 3.30 and 4 at 3.39 Å) and 4 La at 3.42 Å [cuboctahedron]", "In3": "2 Ag at 2.87 Å, 7 In (1 at 3.10, 2 at 3.30 and 4 at 3.42 Å) and 2 La at 3.33 Å"}, "shortest_distances_of_other_pairs_Å": {"La–Ag": 3.84}, "lowest_mixture_of_other_formulas": [{"formula": "LaIn3", "space_group": "P6_3/mmc", "share_of_atoms": 0.727, "formation_energy_eV_per_atom": -0.598, "structure_is_by_analogy": true}, {"formula": "AgIn2", "space_group": "Fm-3m", "share_of_atoms": 0.273, "formation_energy_eV_per_atom": -0.066, "structure_is_by_analogy": true}], "energy_above_that_mixture_meV_per_atom": 6}, "notes_on_the_results": {"notes": ["The AgIn₂ in the mixture lies 19 meV per atom below a measured form, which is in space group I4/mcm (COD 1509415).", "The relaxed crystal is itself among the listed phases, one from Alexandria.", "No moments survive from a start with parallel spins."]}, "run_times": {"relaxation_and_ground_state": ["The learned potential PET-MAD, first guess at the structure, which DFT may not use (11 atoms): 19 s on 4 vCPUs (AMD EPYC).", "r²SCAN single point, 4 runs (11 atoms): from 8 s (100 k-points, light settings) to 22 s (300 k-points) on 4 vCPUs (AMD EPYC), summing to 59 s.", "r²SCAN relaxation, 2 runs (11 atoms): 10 s (128 k-points, 5 steps) and 13 s (300 k-points, 4 steps) on 16 vCPUs (AMD EPYC).", "r²SCAN single point with band energies (11 atoms, 144 k-points, bands at 102 k-points): 13 s on 16 vCPUs (AMD EPYC).", "Together these used 15 vCPU-minutes."]}}